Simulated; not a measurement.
{"formula": "NbV2Se6", "space_group": "C2/m", "property": "band gap", "method": {"name": "HSE06, without phonons or spin–orbit coupling", "program": "dft", "known_error": "In our tests HSE06 left no gap in two magnets that are measured to have one of about 1 eV or more."}, "notes": ["The calculation keeps the crystal's symmetry, so it could miss a gap that needs orbitals or charges to order, or atoms to pair.", "Spin–orbit coupling, which is left out, can open a gap in a partly filled 4d or 5d shell.", "The remaining notes are on the crystal's structure and ground state.", "Without a U, r²SCAN+rVV10 can turn an insulating sulfide or selenide with moments into a metal, as r²SCAN did GaV₄S₈ in our tests, though most such metals had no gap in HSE06 either.", "r²SCAN+rVV10 can give a metal moments that are too large, or that the real one lacks, and can choose the wrong order."], "caution": "The crystal's structure or ground state is in some doubt; see the notes after the results.", "values": {"band_gap_eV": 0.0}, "structure": {"cell": {"a": 16.041, "b": 3.486, "c": 7.494, "beta": 109.87}, "sites": [["Nb", "2a", 0, 0, 0], ["V", "4i", 0.3269, 0, 0.6592], ["Se", "4i", 0.1694, 0, 0.0931], ["Se", "4i", 0.1664, 0, 0.5782], ["Se", "4i", 0.4966, 0, 0.7432]], "relaxed_in": "r²SCAN+rVV10", "starting_structure": "a calculated one from the Alexandria database"}, "ground_state": {"method": "r²SCAN+rVV10", "program": "dft", "energy_above_hull_meV_per_atom": 37, "band_gap_eV": 0.0, "magnetic_order": "ferromagnetic", "kind_of_order_is_decided_in_this_method": false}, "notes_on_the_results": {"notes": ["Neither spin has a gap at the Fermi level in HSE06.", "The remaining notes are on the crystal's structure and ground state.", "The magnetic order is undecided, since the lowest states are too close to rank with confidence."]}, "run_times": {"this_property": ["HSE06 single point with band energies, 2 runs (9 atoms, 80 k-points, bands at 10 k-points, spin-polarised): 1.7 to 1.8 min each on 16 vCPUs (AMD EPYC).", "PBEsol+U single point, 7 runs (9 atoms, 15 k-points, spin-polarised): 8 to 16 s each on 4 vCPUs (AMD EPYC), summing to 76 s.", "PBEsol+U search for the lowest filling of the orbitals (9 atoms, 15 k-points, spin-polarised, light settings): 2.0 min on 4 vCPUs (AMD EPYC).", "Together these used 69 vCPU-minutes."]}}